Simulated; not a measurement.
{"formula": "Sr6Bi3O", "space_group": "Cmc2_1", "property": "relaxed structure and formation energy", "method": {"name": "r²SCAN+rVV10", "program": "our DFT code", "known_error": "On compounds with a large volume per atom in our tests, it missed measured formation enthalpies by 0.06 eV per atom and volumes by 1.7% on average. Its competing phases and elements may have used one too. Put on one zero, their energies agreed within 0.13 meV per atom in nine of ten, but about one magnetic run in fifty ended in another state."}, "notes": ["A learned potential took the relaxation's first steps, and DFT finished it. No distortion of lower symmetry was looked for, except any that an order of spins or orbitals brings, so the crystal may be unstable against one.", "The values with spin–orbit coupling rest on a further run, with no atom moved. All the others leave it out. In our tests on six compounds, our DFT code and VASP differed by 0.01 eV per atom on average in the coupling's effect on the formation energy.", "The hull is built from a list of measured and predicted phases of these elements, in the same method. Most of those were relaxed by a learned potential and then loosely by DFT, which in a few left the potential's cell as it was.", "Without spin–orbit coupling, which lowers free atoms of Tl, Pb, Bi and Po, the cohesive energy is too high.", "The states at the Fermi level are averaged over about 0.1 eV.", "A label such as Sr1 counts that element's sites, in the structure's order.", "The formation energy is relative to fcc Sr (ferromagnetic in r²SCAN+rVV10, unlike the real metal; the moments lower it by about 8 meV per atom), rhombohedral Bi and O₂ molecules.", "Our list of phases has no other structure of this formula, so none was compared."], "values": {"formation_energy_eV_per_atom": -1.362, "energy_above_hull_meV_per_atom": 147, "cohesive_energy_eV_per_atom": 3.58, "band_gap_eV": 0.0, "states_at_fermi_level_per_eV_per_atom": 0.4, "unenhanced_sommerfeld_coefficient_mJ_per_K2_per_mol_of_atoms": 0.94, "density_g_per_cm3": 4.96, "volume_Å3_per_atom": 39.11, "magnetic_order": "none", "formation_energy_with_spin_orbit_eV_per_atom": -1.349, "band_gap_with_spin_orbit_eV": 0.0, "states_at_fermi_level_with_spin_orbit_per_eV_per_atom": 0.41, "dimensions_of_bonding": 3, "is_polar": true, "nearest_neighbours_Å": {"Sr–O": 2.39, "Sr–Bi": 3.28}, "neighbours": {"Sr1": "1 O at 2.39 Å and 4 Bi (2 at 3.55 and 2 at 3.62 Å)", "Sr2": "1 O at 2.39 Å and 3 Bi (2 at 3.41 and 1 at 3.43 Å) [SrOBi₃, with angles of 84, 93, 116 and 140°]", "Sr3": "1 O at 2.40 Å, 3 Bi (1 at 3.39, 1 at 3.43 and 1 at 3.44 Å) and 4 Sr at 3.73 to 4.14 Å", "Sr4": "4 Bi at 3.28 to 3.42 Å and 4 Sr (2 at 3.88, 1 at 4.04 and 1 at 4.14 Å)", "Bi1": "7 Sr at 3.36 to 3.43 Å", "Bi2": "7 Sr at 3.28 to 3.62 Å", "O": "4 Sr (2 at 2.39 and 2 at 2.40 Å) [OSr₄ tetrahedron, angles 102 to 122°]"}, "lowest_mixture_of_other_formulas": [{"formula": "Sr4Bi2O", "space_group": "I4mm", "share_of_atoms": 0.7, "formation_energy_eV_per_atom": -1.739, "structure_is_from": "the Materials Project"}, {"formula": "Sr5Bi3", "space_group": "P6_3/mcm", "share_of_atoms": 0.267, "formation_energy_eV_per_atom": -1.096, "structure_is_from": "the Materials Project"}, {"formula": "Sr", "share_of_atoms": 0.033}], "energy_above_that_mixture_meV_per_atom": 147}, "structure": {"cell": {"a": 12.804, "b": 15.92, "c": 7.674}, "sites": [["Sr", "4a", 0, 0.052, 0], ["Sr", "4a", 0, 0.2162, 0.4246], ["Sr", "8b", 0.1457, 0.2583, 0.9784], ["Sr", "8b", 0.1576, 0.4828, 0.4338], ["Bi", "4a", 0, 0.3809, 0.7122], ["Bi", "8b", 0.1777, 0.1062, 0.6637], ["O", "4a", 0, 0.1911, 0.1171]], "relaxed_in": "r²SCAN+rVV10", "before_relaxation": {"source": "a calculated one from the Alexandria database", "space_group": "Cmc2_1", "cell": {"a": 12.931, "b": 16.131, "c": 7.778}, "sites": [["Sr", "4a", 0, 0.0543, 0], ["Sr", "4a", 0, 0.217, 0.4181], ["Sr", "8b", 0.1462, 0.2592, 0.971], ["Sr", "8b", 0.1602, 0.4822, 0.4301], ["Bi", "4a", 0, 0.3832, 0.7075], ["Bi", "8b", 0.1767, 0.1069, 0.6589], ["O", "4a", 0, 0.1943, 0.1111]]}}, "notes_on_the_results": {"notes": ["No moments survive from a start with parallel spins."]}, "run_times": {"relaxation_and_ground_state": ["The learned potential PET-MAD, first guess at the structure, which DFT may not use (20 atoms): 12 s on 4 vCPUs (AMD EPYC).", "Our DFT code, r²SCAN+rVV10 single point, 3 runs (20 atoms): from 15 s (48 k-points, light settings) to 29 s (16 k-points, spin-polarised) on 16 vCPUs (AMD EPYC), summing to 64 s.", "Our DFT code, r²SCAN+rVV10 relaxation, 2 runs (20 atoms): 42 s (54 k-points, 6 steps) and 70 s (120 k-points, 4 steps) on 16 vCPUs (AMD EPYC).", "Our DFT code, r²SCAN+rVV10 single point with band energies (20 atoms, 54 k-points, bands at 70 k-points): 75 s on 16 vCPUs (AMD EPYC).", "Our DFT code, r²SCAN+rVV10 single point with density of states (20 atoms, 36 k-points, 288-point k-mesh for the density of states): 39 s on 16 vCPUs (AMD EPYC).", "Our DFT code, r²SCAN+rVV10+SOC single point with density of states (20 atoms, 36 k-points, 288-point k-mesh for the density of states): 1.9 min on 16 vCPUs (AMD EPYC).", "Together these used 1.8 vCPU-hours."]}}